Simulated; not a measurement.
{"material": "amorphous W₅₈B₂₇Ta₁₅", "nominal_atomic_percent": {"B": 27.0, "Ta": 15.0, "W": 58.0}, "how_its_cells_were_made": "The learned potential PET-MAD-S 1.6 cooled 6 melts of about 100 atoms (starting temperature 4500 K) at 120 K/ps, with its pressure corrected to DFT's, to 45% of their starting temperature, and then to 300 K in a few ps. VASP, in r²SCAN at one k-point, without spin, then relaxed each glass's atoms and volume at 0 K. So fast a quench leaves more disorder than a real glass has, and the composition may really crystallise or unmix.", "cell": "Number 5 of 6. One cell's values scatter about the glass's.", "atoms_in_the_cell": {"B": 27, "Ta": 15, "W": 58}, "structure": {"method": "A learned potential's quench, relaxed in r²SCAN by VASP.", "cubic_cell_side_angstrom": 11.153, "positions_angstrom": {"B": [[6.3, 2.71, 9.46], [9.8, 4.01, 5.5], [7.18, 6.56, 6.79], [7.98, 8.24, 0.69], [2.35, 3.19, 6.15], [2.07, 8.65, 10.88], [7.78, 1.33, 2.28], [5.2, 2.41, 8.03], [10.2, 6.89, 4.52], [3.48, 10.24, 5.25], [8.2, 9.35, 8.67], [4.6, 0.55, 4.93], [2.2, 4.62, 2.99], [10.52, 3.89, 9.0], [4.95, 9.37, 0.91], [0.28, 10.47, 8.36], [8.99, 4.88, 8.61], [5.7, 5.12, 1.25], [5.32, 10.24, 8.74], [4.18, 1.11, 1.35], [3.23, 6.13, 3.1], [10.48, 10.24, 2.93], [10.51, 11.1, 7.01], [8.14, 6.76, 10.96], [1.86, 6.32, 7.84], [3.0, 6.67, 6.46], [10.46, 5.98, 1.66]], "Ta": [[8.29, 10.7, 3.64], [5.2, 6.31, 5.72], [3.19, 7.95, 1.6], [1.55, 9.71, 3.67], [8.54, 2.35, 4.35], [2.86, 2.42, 2.66], [0.96, 6.64, 3.13], [2.29, 1.17, 5.05], [6.64, 8.88, 2.41], [9.63, 4.8, 11.03], [5.75, 7.14, 0.09], [7.37, 3.63, 2.14], [0.49, 4.28, 6.92], [1.45, 4.24, 9.83], [3.67, 8.69, 7.22]], "W": [[4.59, 3.04, 5.72], [9.55, 8.1, 2.59], [6.94, 0.6, 8.41], [7.08, 4.47, 4.95], [0.76, 6.66, 0.17], [4.13, 10.5, 3.0], [6.58, 1.34, 5.92], [0.48, 3.3, 4.22], [3.0, 6.61, 9.87], [0.67, 3.97, 1.54], [9.38, 11.14, 9.24], [3.48, 4.75, 7.56], [9.58, 5.04, 3.47], [2.89, 2.26, 8.13], [6.7, 4.31, 7.64], [5.43, 6.53, 8.5], [10.76, 0.55, 4.74], [4.41, 0.27, 7.09], [9.15, 10.76, 0.98], [2.52, 10.88, 8.99], [4.68, 4.31, 3.3], [8.34, 10.6, 6.4], [0.49, 10.9, 10.56], [0.89, 7.32, 6.04], [7.02, 4.71, 10.46], [10.02, 8.79, 7.59], [10.63, 2.21, 10.79], [6.87, 9.78, 10.43], [6.49, 8.79, 7.41], [3.24, 5.1, 1.05], [1.46, 10.19, 6.47], [5.47, 6.65, 3.03], [5.75, 9.64, 5.03], [7.85, 6.23, 1.84], [4.42, 4.03, 9.79], [5.71, 1.74, 3.41], [5.13, 2.96, 0.8], [0.35, 1.67, 8.36], [10.29, 9.03, 4.97], [9.75, 2.28, 2.03], [4.83, 0.97, 10.04], [8.6, 2.76, 9.02], [7.81, 7.62, 4.76], [2.42, 2.01, 11.05], [3.32, 7.95, 4.56], [2.63, 5.03, 5.03], [6.18, 0.16, 1.32], [8.07, 6.92, 8.85], [9.69, 8.48, 10.42], [0.44, 9.08, 1.24], [9.33, 6.02, 6.39], [7.68, 1.72, 11.08], [0.65, 0.84, 2.11], [4.13, 8.97, 10.03], [10.86, 6.31, 8.76], [9.52, 2.05, 6.74], [1.2, 8.44, 8.85], [2.85, 10.61, 0.75]]}}, "density": {"method": "The volume that VASP's r²SCAN gave after the learned potential's quench.", "known_error": "Against 31 measured amorphous metals it was 3% high on average, and its root-mean-square error in a change was 9%.", "g_per_cm3": 16.4}, "resistivity": {"method": "Calculated by the Kubo–Greenwood formula, in r²SCAN without spin, by our plane-wave PAW DFT code, at 500 eV on a shifted 3×3×3 mesh. The formula's delta function is broadened to a half-width of 0.1 eV at 1/e of its height. The conductivity is averaged over the axes. The structure is VASP's relaxed one, with no thermal motion, so the temperature enters only by the Fermi function. Spin–orbit coupling, localisation beyond the cell, and a real sample's impurities, voids and surfaces are left out.", "known_error": "It narrowly missed our bar on 93 measured amorphous metals with under 40% of Mn, Fe and Co. It was about 10% low on average, and the root-mean-square error of the logarithm was 26% (32% among films), against 53% for one constant. By a split made afterwards, the 71 that are based on transition metals give 21% against 28%, with 83% of clearly different pairs in the right order, where our bar is 85%. All ten that measure over 300 µΩ cm came out at 0.4 to 0.7 of that. Only one of the 93 held nitrogen, and none was a boride or phosphide of an early transition metal.", "at_300_k_microohm_cm": 155.0, "at_other_broadenings_microohm_cm": {"0.05 eV": 159.0, "0.2 eV": 159.0, "0.4 eV": 155.0}, "notes_on_the_results": {"cautions": ["Among the checked alloys that were calculated at 100 to 200 µΩ cm, one constant did as well as this method (22%), so a small difference from another such alloy may not be real."]}}, "density_of_states": {"method": "Our sums over the same levels, in r²SCAN without spin, by our plane-wave PAW DFT code, each broadened by exp(−x²/s²) with s = 0.15 eV, and counting both spins.", "known_error": "It wasn't checked against measurements. A measured Sommerfeld coefficient is larger than the bare one, by the electrons' coupling to vibrations and spins.", "at_the_fermi_level_per_ev_and_atom": 0.46}, "run_times": ["r²SCAN ground state and Kubo–Greenwood sums in our DFT code (100 atoms): 174 s on 16 vCPUs (AMD EPYC)."]}